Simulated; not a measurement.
{"formula": "Zr3Te", "space_group": "P4/mmm", "property": "optical response and colour of a metal", "method": {"name": "r²SCAN", "program": "dft", "known_error": "In our tests on 21 metals, its reflectance near 633 nm missed the measured one by 4 percentage points in the median, but by 19 to 28 in copper, TiN and AuAl₂, and in an earlier test by 38 in VN."}, "notes": ["The spectrum is that of independent particles, without local fields or spin–orbit coupling. The free electrons' damping isn't calculated, but taken as 0.1 eV. The transitions between bands are smeared by 0.1 eV, and their lifetimes, which would smooth peaks and dips, are left out.", "A reflectance is a flat surface's at normal incidence, and the colour is that of its mirror reflection in daylight. They and ε are means over polarisations. The film is free-standing and has that mean ε, and the sunlight is AM1.5G. The sphere is far smaller than the wavelength, and a value for a range is a mean over photon energy. The dip is the lowest clear local minimum from 390 to 750 nm, and its place is only rough.", "The lowest plasmon is taken as the first energy at which ε₁ rises through zero with an ε₂ under 2, or under 5 if that zero is sharp. The strongest peak of energy loss can lie far higher. Over 8 eV ε₁ often grazes zero, so the plasmon can be many eV wide, and another zero could have counted. Its energy hasn't been tested against measurement."], "caution": "The crystal's structure or ground state is in some doubt; see the notes after the results.", "structure": {"cell": {"a": 3.743, "c": 6.436}, "sites": [["Zr", "1a", 0, 0, 0], ["Zr", "2h", 0.5, 0.5, 0.2573], ["Te", "1b", 0, 0, 0.5]], "relaxed_in": "r²SCAN", "starting_structure": "a calculated one from the Alexandria database"}, "values": {"unscreened_plasma_energy_of_free_electrons_eV": 3.84, "least_unscreened_plasma_energy_over_polarisations_eV": 3.43, "polarisation_of_plasmon_and_onset": "along c", "lowest_plasmon_eV": 17.7, "interband_onset_eV": null, "reflectance_percent": {"450 nm": 45, "550 nm": 53, "633 nm": 54, "650 nm": 54}, "permittivity_at_633_nm": {"ε1": 1.9, "ε2": 21}, "dip_in_reflectance": {"wavelength_nm": 400, "reflectance_percent": 43}, "interband_ε2": {"0.5 eV": 36, "0.75 eV": 36, "1 eV": 34, "1.25 eV": 30, "1.5 eV": 24, "2 eV": 20, "3 eV": 13, "5 eV": 13}, "colour_CIELAB": {"L*": 77, "a*": -2, "b*": 7, "C*": 7}, "sunlight_absorbed_by_an_opaque_piece_percent": 45, "daylight_through_a_10_nm_film_percent": 24, "width_of_hyperbolic_range_eV": 0.0, "absorption_of_a_small_sphere_in_water_um2_per_um3": {"400 to 700 nm": 15, "700 to 1350 nm": 4.7}, "mean_interband_ε2_from_800_to_2500_nm": 32}, "ground_state": {"method": "r²SCAN", "program": "dft", "energy_above_hull_meV_per_atom": 100, "magnetic_order": "none"}, "notes_on_the_results": {"notes": ["The free electrons' plasma energy is 3.84 eV (3.4 across c and 4.5 along c). The plasmon is given for light polarised along c, where the crystal conducts best. That polarisation's ε₁ first rises through zero at 2.68 eV, but with an ε₂ of 13 that is too damped to count as a plasmon. The lowest zero that is sharp, or has little loss, is the plasmon at 17.70 eV.", "Up to 8 eV, the mean ε₂ of the transitions between bands has a local peak of 38 at 0.6 eV. For light polarised along c, the ε₂ of the transitions between bands is already over 1 at 0.3 eV, the lowest energy that is looked at, so no onset is given. A clear window, in which it stays under 1 just above the plasmon, is looked for only where the plasmon lies under 5 eV.", "At 633 nm, by axis, ε is 4.9 + 21i across c and −4.0 + 20i along c. Depending on the polarisation, it reflects 52% across c and 58% along c, a contrast of 6 points.", "The absorption of a small sphere of it in water has no strong, clear peak between 0.5 and 5 eV, but rises to 41 μm² per μm³ by 5 eV. The sphere's plasmon needs ε₁ near −3.5 and a small ε₂.", "From 0.62 eV to 2.68 eV, ε₁ is negative for one polarisation and positive for another, and that is the widest of several such stretches. But to count as hyperbolic it has to be larger in size than ε₂ in both, and no such range is 0.05 eV wide. Within that stretch it comes nearest at 1.27 eV, where ε is 9.1 + 27i across c and −12 + 37i along c.", "The remaining notes are on the crystal's structure and ground state.", "The crystal lies 100 meV per atom above another structure of this formula, one from the Materials Project in space group I-4."]}, "run_times": {"this_property": ["r²SCAN single point with independent-particle optics (4 atoms, 640 k-points, 320-point k-mesh for the optics, 69 bands, k·p interpolation between the k-points): 27 s on 4 vCPUs (AMD EPYC)."]}}